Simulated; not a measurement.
{"material": "Al0.75Sc0.25N with Y on 8.33% of the cation sites, as a (0001) film at +2% biaxial strain", "series": ["Wurtzites with 4 Y on cation sites, in a cell of 48 formula units, as a film at +2% strain: the host changes", "Al0.75Sc0.25N with 4 X on cation sites, in a cell of 48 formula units, as a film at +2% strain: the element X changes", "Al0.75Sc0.25N with 4 Y on cation sites, in a cell of 48 formula units, as a film: the strain changes", "Al0.75Sc0.25N with n Y on cation sites, in a cell of 48 formula units, as a film at +2% strain: the number n changes"], "method": "Plane-wave PAW DFT in our DFT code, with static nuclei, in a neutral periodic cell of 48 formula units, Al32Sc12Y4N48. Structures were searched with the learned potential PET-MAD, which also proposed the steps, and relaxed on r²SCAN+rVV10's forces at the k-point (¼, ¼, ¼). Values in r²SCAN, PBEsol and LDA are each relaxed again in that functional, on its own lattice, and HSE06's are single points on the r²SCAN+rVV10 structures. Energies, gaps and charges are taken on four k-points that include Γ, after a search for lower electronic states, which also tries spin in the main method, and in the others if the gap is narrow. A gap is between the last filled and the first empty level there, a defect's included. The smooth cutoff is centred at 570 eV, or 510 eV in HSE06. The film is a bulk cell with no surfaces, whose plane is held at this strain from the same composition's stress-free wurtzite phase (positive is tensile). Its height is free. The cations are in one fixed quasi-random arrangement. Coordinations are Hoppe's effective ones, with their weighted bond lengths. The dopants' and vacancies' sites aren't searched again in the reversed state, so it can differ in energy. Uniform reversal is a climbing elastic band on which the columns of atoms along c are held in step. The atoms are otherwise free. A barrier is its top over the starting state. That top wasn't tested for a second unstable direction, so a lower way may lie beside it. The polarisation is half the charge that a reversal moves along c, by Berry phases. Those phases, and the images' and the reversed state's energies, are at (¼, ¼, ¼). The steepest slope is the field along c at which the band's own path would run downhill throughout. Nothing is relaxed in a field, so it only estimates the intrinsic coercive field. Real films switch by nuclei and moving walls, at lower fields. The free path holds no atoms, and its barrier depends on the cell's size. It was searched with PET-MAD, on which its way between the saddles rests. The other methods have only the saddle that is highest in the main one.", "known_errors": ["The checks against measurements give mean differences, for r²SCAN+rVV10 unless another method is named. Our marks were set beforehand. A value's is in brackets, and changes between compositions or stresses have to be within 50% of their size, with 80% going the right way.", "The polarisation, against the remanent one of AlScN, AlBN, AlYN, AlGdN, GaScN and ZnMgO films: 7% off on 15 values (mark 10%); the changes are 37% off; 6 of 6 go the right way. This met our marks.", "The steepest slope of a uniform reversal's energy against its polarisation, in stress-free cells, against alloy films' coercive fields: 4.0 times as large on 9 values (mark 50%). This missed our marks. In clamped AlScN it's 6 times. Films switch by nuclei and moving walls.", "That slope's relative changes, against those of coercive fields: the changes are 39% off; 12 of 14 go the right way. This met our marks.", "Barriers have no measured values. Other dopants weren't checked, nor the effects of vacancies.", "VASP's r²SCAN+rVV10 differs by 1% on 6 barriers (of 228 meV per formula unit on average).", "In undoped crystals, on 24 barriers (of 409 meV per formula unit on average), the differences from the RPA are 3% for r²SCAN+rVV10, 4% for r²SCAN, 8% for PBEsol, 4% for LDA and 2% for HSE06.", "The free path is searched twice, the second time harder, and the lower sound one is kept. ", "Our DFT code warns that the Berry phases' mesh is coarse, but 2×2×4 k-points changed 7 polarisations by 0.2% at most.", "Another quasi-random arrangement of the dopants changed 12 uniform barriers by 4% on average, and 19 meV per formula unit at most."], "starting_state": {"r²SCAN+rVV10": {"a_A": 3.349, "c_A": 4.911, "c_over_a": 1.466, "mean_u": 0.4067, "least_and_most_buckling_of_a_column_A": [0.2, 0.57], "volume_per_cation_site_A3": 23.86, "by_element": {"Al": {"coordination": 3.9, "bond_A": 1.924, "bader_charge_e": 2.49}, "Y": {"coordination": 4.2, "bond_A": 2.229, "bader_charge_e": 1.98}, "Sc": {"coordination": 4.1, "bond_A": 2.107, "bader_charge_e": 1.89}, "N": {"coordination": 3.7, "bond_A": 1.967, "bader_charge_e": -2.3}}, "mean_stress_in_the_plane_GPa": 5.4}, "gap_eV": {"r²SCAN+rVV10": 3.31, "HSE06": 4.14}}, "uniform_reversal": {"by the layered hexagonal structure": {"motion": "Each buckled layer flattens, and buckles the other way.", "barrier_meV_per_formula_unit": {"r²SCAN+rVV10": 159.5, "r²SCAN": 169.1, "PBEsol": 120.4, "LDA": 115.8, "HSE06": 156.9}, "polarisation_uC_per_cm2": {"r²SCAN+rVV10": 95.4, "r²SCAN": 96.4, "PBEsol": 92.2, "LDA": 92.1}, "steepest_slope_as_a_field_there_and_back_MV_per_cm": {"r²SCAN+rVV10": [17.7, 16.3], "r²SCAN": [18.5, 17.0], "PBEsol": [14.1, 12.8], "LDA": [14.0, 12.6]}, "reversed_state's_energy_meV_per_formula_unit": {"r²SCAN+rVV10": 13.6, "r²SCAN": 13.2, "PBEsol": 12.0, "LDA": 13.0}, "r²SCAN+rVV10": {"anions'_mean_travel_against_the_cations_A": 0.922, "effective_charge_of_an_anion_over_that_travel_e": -3.08, "images": {"charge_switched_uC_per_cm2": [0.0, 6.8, 16.1, 28.2, 45.0, 68.5, 96.2, 121.4, 143.8, 160.9, 173.6, 183.5, 190.8], "energy_meV_per_formula_unit": [0.0, 7.7, 29.8, 61.8, 101.1, 141.3, 159.1, 144.6, 109.8, 73.1, 42.4, 21.0, 13.6], "largest_force_left_eV_per_A": 0.03}}, "top": {"r²SCAN+rVV10": {"a_A": 3.349, "c_A": 4.47, "c_over_a": 1.335, "mean_u": 0.5013, "least_and_most_buckling_of_a_column_A": [-0.03, 0.01], "volume_per_cation_site_A3": 21.72, "by_element": {"Al": {"coordination": 3.9, "bond_A": 1.912, "bader_charge_e": 2.51}, "Y": {"coordination": 4.7, "bond_A": 2.187, "bader_charge_e": 1.93}, "Sc": {"coordination": 4.5, "bond_A": 2.078, "bader_charge_e": 1.87}, "N": {"coordination": 3.9, "bond_A": 1.959, "bader_charge_e": -2.3}}, "mean_stress_in_the_plane_GPa": -13.3}, "gap_eV": {"r²SCAN+rVV10": 1.84, "HSE06": 2.59}}}}, "lowest_free_path_found": {"search": "PET-MAD relaxed 10 paths, towards 1 reversed state. The one that was kept, by its r²SCAN+rVV10 top, began as the route by the layered hexagonal structure, taken by single columns. It has 16 high summits in PET-MAD, of which r²SCAN+rVV10 refined 1.", "barrier_meV_per_formula_unit": {"r²SCAN+rVV10": 53.5, "r²SCAN": 52.3, "PBEsol": 48.4, "LDA": 49.6, "HSE06": 50.6}, "r²SCAN+rVV10": {"barrier_eV_per_cell": 2.57, "barrier_over_the_lowest_uniform_one": 0.34, "columns_at_the_top": {"under a fifth of the way": 10, "on their way": 1, "over four fifths of the way": 13}}, "top": {"r²SCAN+rVV10": {"a_A": 3.349, "c_A": 4.901, "c_over_a": 1.463, "mean_u": 0.5172, "least_and_most_buckling_of_a_column_A": [-0.57, 0.56], "volume_per_cation_site_A3": 23.81, "by_element": {"Al": {"coordination": 3.9, "bond_A": 1.916, "bader_charge_e": 2.49}, "Y": {"coordination": 4.3, "bond_A": 2.234, "bader_charge_e": 1.98}, "Sc": {"coordination": 4.1, "bond_A": 2.098, "bader_charge_e": 1.89}, "N": {"coordination": 3.7, "bond_A": 1.958, "bader_charge_e": -2.3}}, "mean_stress_in_the_plane_GPa": 2.8}, "gap_eV": {"r²SCAN+rVV10": 2.86, "HSE06": 3.69}}}, "changes": {"from": "Al0.75Sc0.25N with Y on 8.33% of the cation sites, as a (0001) film at 0% biaxial strain", "the barrier to uniform reversal by the layered hexagonal structure, in meV per formula unit": {"r²SCAN+rVV10": -115.6, "r²SCAN": -114.6, "PBEsol": -109.9, "LDA": -113.0, "HSE06": -113.8, "methods_agree_on_the_sign": "yes"}, "the barrier on the lowest free path found, in meV per formula unit": {"r²SCAN+rVV10": -11.9, "r²SCAN": -10.1, "PBEsol": -13.6, "LDA": -15.2, "HSE06": -11.0, "methods_agree_on_the_sign": "yes"}, "the polarisation that reverses by the layered hexagonal structure, in μC/cm²": {"r²SCAN+rVV10": -13.4, "r²SCAN": -12.9, "PBEsol": -14.8, "LDA": -15.6, "methods_agree_on_the_sign": "yes"}}, "r²SCAN+rVV10_structure_at_the_top_by_the_layered_hexagonal_structure": {"cell_A": [[10.048, 0.0, 0.0], [0.0, 11.603, 0.0], [0.0, 0.0, 8.94]], "fractional_positions": {"Al": "0.9987 0.0020 0.9792; 0.1599 0.2464 0.9897; 0.0032 0.1589 0.2347; 0.1691 0.4070 0.2277; 0.9972 0.9981 0.4734; 0.1624 0.2451 0.4657; 0.9976 0.1506 0.7185; 0.0007 0.4954 0.9857; 0.1637 0.9237 0.2310; 0.9974 0.4976 0.4694; 0.1619 0.7540 0.4816; 0.9903 0.6741 0.7199; 0.1592 0.9182 0.7209; 0.3344 0.1708 0.2287; 0.5000 0.4110 0.2325; 0.5075 0.2471 0.4735; 0.3317 0.4992 0.9827; 0.5000 0.7570 0.9711; 0.4998 0.9261 0.2288; 0.5019 0.7585 0.4814; 0.5027 0.9204 0.7238; 0.8450 0.2374 0.9831; 0.6681 0.1617 0.2342; 0.6687 0.9995 0.4753; 0.8357 0.2363 0.4705; 0.6725 0.1556 0.7197; 0.8328 0.7596 0.9686; 0.8335 0.9282 0.2355; 0.6685 0.5043 0.4707; 0.8310 0.7588 0.4842; 0.6694 0.6814 0.7167; 0.8345 0.9208 0.7168", "Y": "0.1607 0.4112 0.7295; 0.9946 0.6701 0.2309; 0.8315 0.4052 0.7226; 0.6719 0.5120 0.9801", "Sc": "0.1587 0.7515 0.9677; 0.3259 0.0008 0.9792; 0.5063 0.2485 0.9806; 0.3318 0.9990 0.4739; 0.3329 0.1650 0.7242; 0.5061 0.4169 0.7187; 0.3367 0.6709 0.2252; 0.3329 0.4982 0.4684; 0.3365 0.6759 0.7227; 0.6730 0.9951 0.9772; 0.8344 0.4012 0.2322; 0.6620 0.6812 0.2365", "N": "0.0003 0.9992 0.2324; 0.1661 0.2438 0.2288; 0.0037 0.1599 0.4683; 0.1547 0.4072 0.4675; 0.9982 0.9942 0.7212; 0.1504 0.2283 0.7275; 0.0035 0.1609 0.9864; 0.1662 0.4152 0.9909; 0.0102 0.4849 0.2329; 0.1734 0.7673 0.2276; 0.9965 0.6675 0.4850; 0.1533 0.9135 0.4758; 0.9942 0.5192 0.7232; 0.1510 0.7579 0.7240; 0.9788 0.6582 0.9679; 0.1521 0.9218 0.9765; 0.3313 0.0063 0.2292; 0.5043 0.2463 0.2328; 0.3350 0.1796 0.4727; 0.5131 0.4099 0.4721; 0.3306 0.9871 0.7238; 0.5190 0.2408 0.7236; 0.3234 0.1757 0.9821; 0.4875 0.4194 0.9812; 0.3336 0.4869 0.2289; 0.4956 0.7703 0.2332; 0.3324 0.6807 0.4781; 0.5110 0.9183 0.4762; 0.3397 0.5054 0.7241; 0.5121 0.7629 0.7197; 0.3442 0.6634 0.9769; 0.4957 0.9129 0.9772; 0.6657 0.0014 0.2313; 0.8362 0.2275 0.2397; 0.6670 0.1614 0.4720; 0.8324 0.4102 0.4703; 0.6674 0.9961 0.7225; 0.8370 0.2186 0.7153; 0.6843 0.1679 0.9825; 0.8535 0.3975 0.9842; 0.6581 0.4994 0.2382; 0.8241 0.7744 0.2370; 0.6663 0.6726 0.4798; 0.8325 0.9230 0.4792; 0.6641 0.5228 0.7157; 0.8321 0.7600 0.7150; 0.6672 0.6968 0.9719; 0.8492 0.9152 0.9747"}}, "run_times": ["one route's r²SCAN+rVV10 relaxations and elastic bands in our DFT code, with starts and steps from PET-MAD (96 atoms): 1,014 s on 8 vCPUs (Intel Xeon).", "a search for paths with PET-MAD, and its r²SCAN+rVV10 saddles in our DFT code, 2 runs (96 atoms): 1,656 to 4,815 s each on 16 vCPUs (AMD EPYC, Intel Xeon).", "r²SCAN+rVV10 single points in our DFT code, with a search for lower electronic states and Bader charges (96 atoms): 422 s on 8 vCPUs (AMD EPYC).", "the phases, bands and saddle relaxed again in r²SCAN, in our DFT code, with steps from PET-MAD (96 atoms): 451 s on 8 vCPUs (AMD EPYC).", "r²SCAN single points in our DFT code, with a search for lower electronic states (96 atoms): 402 s on 8 vCPUs (Intel Xeon).", "the phases, bands and saddle relaxed again in PBEsol, in our DFT code, with steps from PET-MAD (96 atoms): 604 s on 8 vCPUs (AMD EPYC).", "PBEsol single points in our DFT code, with a search for lower electronic states (96 atoms): 107 s on 8 vCPUs (Intel Xeon).", "the phases, bands and saddle relaxed again in LDA, in our DFT code, with steps from PET-MAD (96 atoms): 447 s on 8 vCPUs (Intel Xeon).", "LDA single points in our DFT code, with a search for lower electronic states (96 atoms): 72 s on 8 vCPUs (Intel Xeon).", "HSE06 single points in our DFT code, with a search for lower electronic states (96 atoms): 25 s on one H100.", "r²SCAN+rVV10 single points in our DFT code, with a search for lower electronic states and Berry phases (96 atoms): 463 s on 8 vCPUs (Intel Xeon).", "r²SCAN single points in our DFT code, with a search for lower electronic states and Berry phases (96 atoms): 418 s on 8 vCPUs (AMD EPYC).", "PBEsol single points in our DFT code, with a search for lower electronic states and Berry phases (96 atoms): 125 s on 8 vCPUs (Intel Xeon).", "LDA single points in our DFT code, with a search for lower electronic states and Berry phases (96 atoms): 195 s on 8 vCPUs (Intel Xeon)."]}